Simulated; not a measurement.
{"material": "amorphous Zr₉₁Hf₉ oxide", "family": "optical oxide films and glasses", "design": {"base": "Zr", "second": "Hf", "second_percent": 9, "third": null, "third_percent": 0, "fourth": null, "fourth_percent": 0}, "nominal_atomic_percent": {"Hf": 3.0, "O": 66.67, "Zr": 30.33}, "method": "One cell of this glass, which learned potentials quenched from the melt and DFT then relaxed. One cell's values scatter about the glass's. Springs kept the hot anions from pairing. So fast a quench leaves more disorder than a real glass has, and the composition may really crystallise or unmix. VASP then calculated the cells in r²SCAN+rVV10 at one k-point, without spin. A cell counts as relaxed if no force is over 0.15 eV/Å. A learned potential proposes how the ions follow a strain or a field, and directions in which it slides are pinned. That can leave one cell's modulus a fifth too high. The moduli are Voigt's averages, an upper bound. Neighbours are counted within 1.32 times the cation's usual distance to its three nearest anions, and their means are over the cations. The mean bond length averages each kind of bond's median. The formation energy is from the elements' crystals and molecules, whose runs had their own cutoff and k-meshes, with no correction. The electrons' responses are plain r²SCAN's. The spectrum is of independent electrons on a finer mesh, with the empty bands raised by HSE06's shift. Tauc's line is fitted where α is 30,000 to 200,000 per cm, and no gap is given where it ends well below the cells' lowest transitions. The index is at 633 nm, from ε∞ in a finite field, with that spectrum's dispersion.", "check_against_measurements": {"summary": "Against measurements on dense films and bulk glasses of oxides and oxynitrides, this method's mean error, and its root-mean-square error in a change, were: density 1% low and 5% (45 cases); Young's modulus 18% low and 21% (29 cases); index 1% high and 3% (34 cases); dielectric constant κ 3% low and 37% (76 cases); Tauc gap 13% low and 23% (31 cases, and 1 with no value). Over amorphous materials of all sorts, they were 1% high and 2% for 50 bond lengths, and 1% high and 13% for 53 coordination numbers. No formation energy or thermal conductivity was compared.", "properties": {"density": {"bar": "met", "least_change_taken_as_resolved": "12%"}, "Young's modulus": {"bar": "missed, with an error in a change of 21% (23% among films), against a bar of 11% and 64% for predicting no change", "least_change_taken_as_resolved": "26%"}, "refractive index": {"bar": "missed, with an error in a change of 4.1% among films, against a bar of 3.5% and 19% for predicting no change", "least_change_taken_as_resolved": "7%"}, "dielectric constant κ": {"bar": "missed, with an error in a change of 37% (45% among films), against a bar of 15% and 90% for predicting no change", "least_change_taken_as_resolved": "57%"}, "Tauc gap": {"bar": "missed, with an error in a change of 23%, against a bar of 9% and 39% for predicting no change", "least_change_taken_as_resolved": "26%"}, "mean bond length": {"bar": "missed, with an error in a change of 2.7% among films, against a bar of 2% and 22% for predicting no change", "least_change_taken_as_resolved": "4%"}, "mean coordination number": {"bar": "missed, with an error in a change of 13% (15% among films), against a bar of 10% and 69% for predicting no change", "least_change_taken_as_resolved": "17%"}}}, "known_limit": "In the comparison with measurements, five of nine films with much La or Zr had a calculated κ of 1.6 to 1.8 times the measured one, though two of LaLuO₃ had a third too little. So a rise in κ that comes from adding either may not be real.", "atoms_in_the_cell": {"Hf": 3, "O": 66, "Zr": 30}, "density_g_per_cm3": 6.156, "youngs_modulus_gpa": 167.157, "mean_coordination": 6.818, "mean_bond_length_angstrom": 2.155, "formation_energy_ev_per_atom": -3.687, "static_dielectric_constant": 23.284, "refractive_index": 2.237, "tauc_gap_ev": 5.126, "bulk_modulus_gpa": 145.292, "shear_modulus_gpa": 63.886, "electronic_dielectric_constant": 4.83, "hse06_gap_between_levels_at_gamma_ev": 5.072, "failures": [], "structure_from_the_learned_potential": {"cubic_cell_side_angstrom": 10.531, "positions_angstrom": {"Hf": [[2.7, 0.35, 1.397], [3.802, 3.557, 1.247], [0.4, 8.128, 7.224]], "O": [[7.517, 9.587, 8.367], [1.925, 9.401, 0.303], [6.035, 10.067, 2.952], [6.247, 2.614, 9.242], [8.5, 6.197, 2.504], [6.739, 0.465, 10.44], [4.985, 2.912, 5.042], [8.181, 1.597, 7.395], [6.194, 4.66, 6.885], [6.371, 7.529, 7.334], [0.065, 1.594, 8.298], [4.753, 9.037, 5.668], [3.241, 4.015, 9.719], [0.821, 6.076, 7.12], [3.59, 7.766, 1.777], [8.781, 6.169, 5.026], [3.561, 5.317, 6.256], [10.006, 9.279, 8.639], [2.598, 7.955, 6.605], [3.501, 10.06, 3.15], [2.896, 6.795, 4.048], [7.969, 4.288, 0.959], [8.154, 3.509, 5.557], [8.192, 8.453, 0.391], [9.556, 9.685, 3.142], [6.155, 7.593, 2.414], [2.906, 1.141, 8.063], [4.133, 9.281, 8.52], [5.45, 2.326, 2.061], [5.544, 4.404, 0.394], [5.756, 7.754, 10.247], [1.7, 3.608, 7.495], [4.561, 3.014, 7.606], [7.798, 8.969, 5.024], [9.234, 4.188, 7.813], [9.636, 6.564, 9.952], [8.948, 2.233, 10.367], [9.374, 0.939, 5.133], [1.495, 7.708, 8.965], [0.093, 4.056, 5.103], [5.56, 0.602, 7.365], [0.411, 7.723, 1.895], [4.017, 6.311, 8.678], [6.505, 0.94, 5.11], [1.152, 10.022, 6.589], [1.183, 1.848, 5.358], [2.036, 4.31, 1.976], [3.524, 0.888, 5.397], [4.449, 9.922, 0.469], [2.36, 6.358, 0.192], [7.998, 1.386, 2.242], [9.834, 10.317, 0.304], [10.02, 3.156, 2.654], [1.218, 1.719, 0.587], [8.98, 7.242, 7.442], [0.634, 4.217, 9.817], [7.305, 5.548, 9.03], [0.991, 0.798, 2.897], [2.663, 3.991, 4.574], [5.38, 6.715, 4.878], [3.15, 2.102, 2.692], [0.22, 8.262, 5.09], [3.623, 1.721, 0.037], [4.467, 5.147, 2.491], [0.446, 5.927, 3.59], [6.755, 4.585, 3.54]], "Zr": [[9.958, 2.597, 6.538], [3.086, 2.718, 6.283], [1.322, 2.908, 3.452], [4.431, 7.098, 6.737], [4.756, 4.863, 4.462], [1.572, 5.663, 5.331], [2.01, 6.389, 2.188], [6.565, 5.643, 1.868], [7.885, 0.118, 3.881], [1.897, 5.537, 8.874], [6.95, 2.5, 0.685], [9.573, 7.593, 3.536], [9.181, 4.61, 9.841], [8.93, 0.511, 9.013], [6.623, 9.455, 6.563], [4.791, 1.124, 3.736], [4.536, 8.191, 3.528], [3.178, 9.998, 6.83], [8.901, 4.531, 3.803], [3.567, 8.048, 10.186], [9.916, 1.299, 1.521], [5.254, 4.501, 8.852], [6.443, 2.449, 6.647], [1.767, 2.383, 9.273], [7.754, 7.608, 9.094], [4.931, 0.689, 9.298], [0.088, 8.416, 10.5], [0.458, 10.416, 4.696], [8.06, 5.508, 6.785], [6.42, 9.181, 0.995]]}}, "structure_relaxed_by_dft": {"cubic_cell_side_angstrom": 10.53, "positions_angstrom": {"Hf": [[2.712, 0.349, 1.391], [3.8, 3.563, 1.252], [0.4, 8.13, 7.218]], "O": [[7.509, 9.582, 8.362], [1.937, 9.405, 0.291], [6.046, 10.073, 2.952], [6.27, 2.625, 9.228], [8.482, 6.209, 2.505], [6.745, 0.469, 10.415], [4.988, 2.893, 5.066], [8.185, 1.586, 7.396], [6.175, 4.665, 6.872], [6.379, 7.524, 7.328], [0.065, 1.596, 8.302], [4.761, 9.032, 5.666], [3.233, 4.03, 9.735], [0.826, 6.078, 7.108], [3.581, 7.766, 1.764], [8.787, 6.166, 5.022], [3.56, 5.309, 6.267], [9.987, 9.265, 8.634], [2.601, 7.961, 6.592], [3.509, 10.054, 3.137], [2.888, 6.797, 4.044], [7.973, 4.287, 0.982], [8.157, 3.512, 5.557], [8.19, 8.474, 0.394], [9.568, 9.722, 3.131], [6.143, 7.599, 2.416], [2.898, 1.137, 8.065], [4.143, 9.274, 8.518], [5.458, 2.322, 2.07], [5.544, 4.395, 0.4], [5.759, 7.736, 10.258], [1.695, 3.609, 7.486], [4.553, 3.0, 7.634], [7.802, 8.95, 4.995], [9.237, 4.2, 7.806], [9.627, 6.562, 9.948], [8.95, 2.235, 10.377], [9.385, 0.937, 5.14], [1.492, 7.714, 8.948], [0.101, 4.059, 5.091], [5.546, 0.602, 7.349], [0.399, 7.753, 1.903], [4.007, 6.317, 8.684], [6.518, 0.935, 5.12], [1.151, 10.029, 6.606], [1.184, 1.854, 5.364], [2.033, 4.315, 1.988], [3.505, 0.871, 5.382], [4.457, 9.935, 0.457], [2.307, 6.372, 0.189], [7.992, 1.372, 2.229], [9.853, 10.315, 0.295], [10.019, 3.134, 2.663], [1.223, 1.717, 0.595], [8.984, 7.237, 7.436], [0.628, 4.213, 9.81], [7.3, 5.539, 9.032], [1.019, 0.797, 2.892], [2.68, 3.978, 4.579], [5.373, 6.711, 4.884], [3.16, 2.102, 2.683], [0.212, 8.275, 5.093], [3.623, 1.734, 0.034], [4.468, 5.146, 2.503], [0.428, 5.935, 3.581], [6.751, 4.586, 3.551]], "Zr": [[9.963, 2.599, 6.536], [3.084, 2.704, 6.288], [1.333, 2.904, 3.448], [4.434, 7.098, 6.745], [4.768, 4.849, 4.48], [1.575, 5.646, 5.324], [1.988, 6.402, 2.183], [6.557, 5.651, 1.868], [7.894, 0.124, 3.881], [1.884, 5.541, 8.866], [6.96, 2.492, 0.69], [9.552, 7.603, 3.547], [9.173, 4.6, 9.843], [8.924, 0.509, 9.02], [6.632, 9.455, 6.552], [4.801, 1.122, 3.739], [4.519, 8.175, 3.529], [3.179, 9.994, 6.833], [8.895, 4.528, 3.792], [3.57, 8.04, 10.177], [9.925, 1.276, 1.539], [5.251, 4.497, 8.86], [6.451, 2.451, 6.662], [1.757, 2.382, 9.278], [7.763, 7.608, 9.1], [4.929, 0.709, 9.286], [0.099, 8.418, 10.499], [0.48, 10.418, 4.701], [8.051, 5.517, 6.776], [6.409, 9.187, 1.0]]}}, "run_times": ["melt and quench on the learned potential PET-MAD-S 1.6 (with VASP's single points, to correct its pressure), 6 runs (99 atoms): 3,370 to 7,354 s each on 4 vCPUs (AMD EPYC, Intel Xeon).", "r²SCAN+rVV10 relaxation in VASP, 6 runs (99 atoms): 320 to 938 s each on 16 vCPUs (AMD EPYC, Intel Xeon).", "r²SCAN response to a field in VASP, 4 runs (99 atoms): 1,298 to 2,286 s each on 16 vCPUs (AMD EPYC, Intel Xeon).", "r²SCAN+rVV10 force constants in VASP, 4 runs (99 atoms): 503 to 773 s each on 16 vCPUs (AMD EPYC).", "r²SCAN+rVV10 elastic constants in VASP, 6 runs (99 atoms): 793 to 1,262 s each on 16 vCPUs (AMD EPYC, Intel Xeon).", "HSE06 levels in VASP, 4 runs (99 atoms): 181 to 412 s each on 16 vCPUs (AMD EPYC, Intel Xeon).", "r²SCAN optical spectrum in VASP, 4 runs (99 atoms): 625 to 1,554 s each on 16 vCPUs (AMD EPYC, Intel Xeon)."]}